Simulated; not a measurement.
{"formula": "Ca3LaRh2", "space_group": "C2/m", "property": "plasma frequency and Fermi velocity", "method": {"name": "r²SCAN", "program": "The DFT code and BoltzTraP2 26.3.1", "known_error": "In our tests on 28 metals, its plasma frequencies missed the measured ones by 13% in the median and were mostly too high, most of all in the magnets Fe and FeSn, at 1.7 and 2.6 times the measured."}, "notes": ["BoltzTraP2 interpolated the bands from 1326 irreducible k-points. The sums over the Fermi surface are at 300 K, without spin–orbit coupling. The plasma frequency is Drude's, unscreened. All electrons are taken to have one mean free path λ, which isn't calculated. Correlations that make electrons heavier are left out."], "values": {"plasma_frequency_eV": 2.02, "rms_fermi_velocity_1e5_m_per_s": 2.77, "resistivity_times_mean_free_path_1e-16_ohm_m2": 36.4, "lowest_plasma_frequency_eV": 1.68, "highest_plasma_frequency_eV": 2.23, "resistivity_times_mean_free_path_along_best_axis_1e-16_ohm_m2": 30.9, "resistivity_times_mean_free_path_along_worst_axis_1e-16_ohm_m2": 47.7}, "structure": {"cell": {"a": 17.173, "b": 4.189, "c": 9.719, "beta": 112.87}, "sites": [["Ca", "4i", 0.0355, 0, 0.1914], ["Ca", "4i", 0.3215, 0, 0.6072], ["Ca", "4i", 0.3366, 0, 0.9945], ["La", "4i", 0.1194, 0, 0.6488], ["Rh", "4i", 0.2396, 0, 0.2504], ["Rh", "4i", 0.4914, 0, 0.3546]], "relaxed_in": "r²SCAN", "starting_structure": "a calculated one from the Alexandria database"}, "ground_state": {"method": "r²SCAN", "program": "dft", "energy_above_hull_meV_per_atom": 87, "magnetic_order": "none"}, "notes_on_the_results": {"notes": ["The plasma frequency is 2.23 eV at 10° from the normal to the ab plane, 2.10 along b and 1.68 at 10° from a, with a root mean square of 2.02. On their own k-mesh, these sums have 0.54 states per eV and atom at the Fermi level.", "The resistivity times λ is 30.9 × 10⁻¹⁶ Ω m² at 11° from the normal to the ab plane, 34.5 along b and 47.7 at 11° from a, with a harmonic mean of 36.4."]}, "run_times": {"this_property": ["r²SCAN single point with band energies, 8 runs (12 atoms, 144 k-points): from 16 s (bands at 205 k-points) to 58 s (bands at 320 k-points) on 16 vCPUs, summing to 4.0 min.", "BoltzTraP2, band interpolation and Boltzmann transport, 4 runs (12 atoms): from 2 s (6 bands, 69 irreducible k-points) to 8 s (7 bands, 1,326 irreducible k-points) on 4 vCPUs (AMD EPYC), summing to 14 s.", "Together these used 65 vCPU-minutes."]}}